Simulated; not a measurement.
{"formula": "SeO2", "space_group": "P4_2/mbc", "property": "relaxed structure and ground state", "method": {"name": "r²SCAN+D4", "program": "dft", "in_general": "The crystal is relaxed with density functional theory in a plane-wave PAW code, using r²SCAN+D4, with spin. That is r²SCAN, a meta-GGA functional, with the D4 correction for dispersion forces. DFT starts from a learned potential's guess (PET-MAD or PET-OMat) where that lies near the starting structure, and from the starting structure too where the guess goes far. A few collinear magnetic orders are tried wherever a moment survives, and the relaxation keeps the starting symmetry unless such an order lowers it. All this is at 0 K, for perfectly ordered crystals, without zero-point energy, spin–orbit coupling or a Hubbard U. D4 adds an attraction between pairs of atoms, whose strength goes by their elements, their numbers of neighbours and their estimated charges, and a term for triples. For many elements the pairs' strength can change abruptly with the number of neighbours, which put steps of up to 40 meV per atom in the energies of their measured crystals as we scaled the cells. Such steps turned up with Be, Na, Mg, K, Ca, Cr, Mn, Fe, Co, Ni, Rb, Sr, Tc, Ru, Pd, In, Sn, Cs, Ba, Eu, Re, Os, Tl and Pb, though seldom with some of them. Smaller ones, of up to about 7 meV per atom, also turned up with some of the other elements, most often Mo and W."}, "structure": {"cell": {"a": 8.327, "c": 5.072}, "sites": [["Se", "8h", 0.135, 0.2077, 0], ["O", "8g", 0.3617, 0.8617, 0.25], ["O", "8h", 0.0575, 0.8268, 0]], "relaxed_in": "r²SCAN+D4", "starting_structure": "a measured one from the Crystallography Open Database", "before_relaxation": {"space_group": "P4_2/mbc", "cell": {"a": 8.362, "c": 5.061}, "sites": [["Se", "8h", 0.1337, 0.2102, 0], ["O", "8g", 0.362, 0.862, 0.25], ["O", "8h", 0.0571, 0.8249, 0]]}}, "values": {"volume_Å3_per_atom": 14.65, "density_g_per_cm3": 4.19, "formation_energy_eV_per_atom": -0.741, "band_gap_eV": 4.05, "least_direct_gap_eV": 4.32, "magnetic_order": "none"}, "measured": ["Measured at 286 K: a = 8.362 Å and c = 5.061 Å (Ståhl et al., Zeitschrift für Kristallographie 202, 99, 1992; COD 9008418). The relaxed volume is 0.6% smaller. In the measured cell, the relaxed fractional coordinates put every atom within 0.03 Å of its measured place."], "notes_on_the_results": {"notes": ["Relaxed SeO₂: space group P4_2/mbc, 24 atoms in the primitive cell, 14.65 Å³ per atom, 4.19 g/cm³", "Neighbours: Se has 3 O (1 at 1.63 and 2 at 1.80 Å) [SeO₃ trigonal pyramid]. O1 has 2 Se at 1.80 Å (121° apart). O2 has 1 Se at 1.63 Å.", "The strongest bonds, judged by their lengths, form chains, and the shortest contact between those is Se–O at 2.75 Å.", "Formation energy: −0.741 eV per atom, from trigonal Se (space group P3_121) and O₂ molecules.", "Magnetism: no moments survive from a start with parallel spins.", "Band gap (r²SCAN+D4): 4.05 eV, indirect, from Z to M. The least direct gap is 4.32 eV, at Z."]}, "run_times": {"this_calculation": ["r²SCAN+D4 single point (24 atoms, 24 k-points, spin-polarised): 16 s on 4 vCPUs (Intel Xeon 6975P-C).", "r²SCAN+D4 relaxation (24 atoms, 24 k-points, 9 steps): 27 s on 4 vCPUs (Intel Xeon 6975P-C).", "r²SCAN+D4 relaxation (24 atoms, 128 k-points, 2 steps): 11 s on 16 vCPUs (Intel Xeon).", "r²SCAN+D4 single point with band energies, 2 runs (24 atoms, 24 k-points): 11 s (bands at 18 k-points) and 13 s (bands at 38 k-points) on 4 vCPUs (AMD EPYC 9R45).", "Together these used 7.4 vCPU-minutes."]}}